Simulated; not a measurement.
{"material": "amorphous SiO₂/largely crystalline HfO₂ with an oxide layer of 50% Sm and 50% Ti", "family": "dipole layers between amorphous silica and largely crystalline hafnia", "design": {"dopant": "Ti", "codopant": "Sm", "share": 50}, "added_cations_1e14_per_cm2": {"Sm": 3.63, "Ti": 3.63}, "method": "Learned potentials made this structure. NEP89 quenched the two films, and PET-MAD relaxed them, and then, with every mass set to 25 u, melted the middle of the stack at 5000 K, held it at 3200 K for 4.5 ps, cooled it to 1400 K in 9 ps and then to 100 K, and relaxed it. r²SCAN in our DFT code at 500 eV (PAW, Γ point, dipole correction) then relaxed it for up to 12 steps, towards 0.12 eV/Å. Atoms tagged 0 stayed where the potentials put them, and those tagged 2 moved as one body. The undoped stacks' and crystalline oxides' values were calculated beforehand in our DFT code, with the same PAW files. A threshold shift is the vacuum step of a blank, which is the same stack with a layer of HfO₂, less this stack's. The learned potential is poor for open 4f shells, so it melted Y in place of Sm, and only the DFT relaxation tells the two apart. There Sm is trivalent, with its 4f electrons held in the core, so their levels are left out of the gap.", "check_against_measurements": "This method missed its check: for six elements, differences between mean shifts were 0.32 V off, where 0.25 was allowed and predicting no change gives 0.44. That supports a large change's direction, and not its size. The other quantities are unchecked. No measured shift was compared for Sm. Measured with Ti alone, in other stacks: about +0.25 V for 1 nm of its oxide (Maeng et al., Applied Physics Letters 96, 082905, 2010).", "limits": "There is no silicon channel, gate metal or fixed charge, and the layer was put at the interface by hand. The potentials have no explicit long-range electrostatics. PET-MAD's energies favour large dipoles more than r²SCAN's do, so it probably exaggerates differences between layers. The slab's free faces can set its gap. The melt's height is fixed by an assumed volume for each oxide, which the added thickness mostly repeats.", "note": "This is one small glass. Its step scatters from glass to glass by 0.6 to 1.2 V, depending on the layer, so only the mean of many is a prediction. A state's shares are as our DFT code divides it among the atoms, and another division would give other shares.", "caution": "Some of these results are doubtful; see the notes after them.", "zero_of_the_shifts": "The blank only adds HfO₂ to HfO₂, which should shift nothing, yet its vacuum step lies 0.26 ± 0.05 V from that of the stack with no layer, for an unknown cause. So the zero of these shifts is unsure by about that much, and those from the blank were mostly more negative than the measured ones. This layer's mean shift is negative from the blank and positive from the stack with no layer, so the calculation doesn't show which way it moves a threshold.", "threshold_shift_of_all_cells_V": {"mean": -0.202, "standard_error": 0.065, "cells": 126, "mean_from_the_stack_with_no_layer": 0.062}, "r2SCAN": {"vacuum_step_hafnia_less_silica_eV": -1.776, "slab_gap_eV": 3.788, "highest_filled_state_shares": {"O": 0.94, "Si": 0.01, "Hf": 0.04, "Sm": 0.01, "Ti": 0.01}, "lowest_empty_state_shares": {"O": 0.22, "Si": 0.01, "Hf": 0.05, "Sm": 0.02, "Ti": 0.71}, "threshold_shift_V": 0.5, "largest_force_left_eV_per_angstrom": 0.165, "dopants": {"Sm": {"effective_coordination_number": 5.79, "oxygen_bond_angstrom": 2.354, "share_of_its_oxygens_on_Si": 0.33, "share_of_its_oxygens_on_Hf": 0.48}, "Ti": {"effective_coordination_number": 4.36, "oxygen_bond_angstrom": 1.853, "share_of_its_oxygens_on_Si": 0.53, "share_of_its_oxygens_on_Hf": 0.24}}, "Si_O_Si_bridges": 42, "oxygens_on_one_Si": 12, "O_O_bonds": 0}, "structure_from_the_learned_potentials": {"cell_angstrom": [10.5, 10.5, 29.0], "elements": "O O O O O O Si O Si Si Si O O O O O Si Si Si O O O O O O Si Si Si O O O Si O O O O Si O O O O Si O O O O Si Si O O Si Si O O Si O O O O O Si Si Si Si O O O Si O O O Si O O Hf O O Hf Hf Hf O O O Hf O O O O Hf O O O Hf O O Hf O O O O Hf O Hf O O Hf O O O O O O Hf Hf Hf O Hf Hf O O O Hf Hf O Hf O O O Hf O Hf O O O O O O O O Hf Hf O O Hf O O O O Sm Ti Ti Sm O O O O O O Ti Sm O O O Sm O Ti", "tags": "0100011001001011101011011001110111101000011011110111000011000001101010102222111211211221221221212221112212222111221111111222111212112121212222111111111111111111111111", "positions_angstrom": [[2.609, 7.785, 8.156], [6.871, 6.421, 11.871], [5.663, 5.964, 8.373], [4.306, 8.141, 6.208], [8.296, 1.01, 6.045], [7.633, 8.914, 11.409], [9.772, 2.289, 11.355], [8.242, 5.737, 7.368], [5.286, 4.387, 8.307], [0.486, 7.431, 11.779], [10.488, 8.053, 6.322], [6.395, 3.799, 7.298], [5.876, 0.084, 10.439], [2.153, 3.563, 5.588], [5.032, 3.798, 9.821], [1.128, 9.609, 9.468], [4.578, 4.414, 13.838], [8.825, 5.439, 5.882], [1.269, 8.069, 9.01], [3.838, 4.085, 7.645], [4.084, 1.54, 9.23], [1.04, 6.596, 13.05], [0.274, 1.742, 5.878], [10.178, 3.371, 10.176], [5.18, 8.435, 12.082], [6.728, 1.001, 6.375], [0.624, 3.317, 6.122], [0.832, 9.813, 13.53], [7.866, 6.997, 9.557], [9.903, 0.81, 10.682], [6.477, 1.127, 8.003], [5.316, 0.523, 8.999], [9.963, 6.946, 15.303], [5.707, 3.38, 13.262], [8.388, 2.374, 12.219], [6.797, 8.0, 7.392], [0.989, 3.219, 9.175], [1.538, 8.068, 5.804], [9.853, 0.628, 8.072], [2.889, 5.972, 6.133], [6.051, 10.086, 5.951], [1.011, 7.02, 14.632], [1.37, 1.642, 9.159], [4.785, 4.361, 5.228], [1.164, 8.679, 14.71], [3.313, 2.345, 11.639], [3.688, 2.855, 10.147], [0.296, 0.467, 9.364], [9.567, 6.902, 5.584], [2.38, 3.802, 9.753], [6.219, 9.668, 11.722], [7.959, 7.349, 11.116], [9.976, 4.324, 5.552], [4.895, 9.647, 8.273], [7.15, 6.618, 8.185], [6.222, 2.207, 5.391], [2.009, 6.117, 15.442], [1.21, 7.156, 10.347], [7.487, 4.775, 5.119], [0.604, 3.731, 7.677], [3.409, 4.463, 6.111], [5.507, 8.925, 6.954], [6.265, 3.812, 5.677], [5.706, 7.047, 12.817], [1.988, 0.437, 13.395], [0.049, 7.833, 7.974], [0.378, 2.51, 12.533], [2.859, 7.511, 6.573], [9.438, 7.031, 11.629], [9.984, 9.557, 5.973], [6.328, 0.261, 12.916], [9.77, 0.587, 6.466], [9.052, 3.714, 21.867], [2.059, 8.965, 21.874], [7.302, 10.379, 22.352], [3.802, 1.319, 23.881], [0.325, 4.894, 20.045], [3.828, 1.0, 18.557], [2.225, 3.602, 19.64], [5.554, 2.466, 23.455], [5.872, 7.572, 18.15], [5.494, 10.271, 18.303], [3.808, 9.01, 23.832], [0.188, 0.822, 18.368], [7.395, 7.628, 20.079], [2.055, 6.243, 22.064], [7.305, 6.57, 23.876], [0.422, 7.632, 20.037], [7.304, 5.129, 22.351], [2.055, 3.715, 21.87], [9.047, 9.896, 18.234], [5.557, 3.712, 21.868], [3.803, 10.378, 22.356], [7.291, 4.873, 20.234], [9.054, 8.963, 21.87], [7.291, 6.178, 18.629], [0.306, 6.57, 23.879], [5.553, 0.992, 22.067], [7.304, 1.32, 23.877], [2.02, 7.638, 18.048], [0.651, 6.223, 18.52], [2.463, 5.108, 18.198], [9.053, 2.467, 23.452], [3.805, 3.761, 23.826], [3.847, 4.804, 20.29], [2.056, 7.714, 23.456], [2.054, 0.993, 22.066], [0.304, 1.321, 23.879], [3.806, 6.568, 23.877], [3.886, 2.317, 20.021], [10.402, 0.659, 16.414], [7.291, 9.117, 16.19], [0.304, 10.38, 22.355], [3.804, 5.129, 22.35], [9.162, 8.618, 19.81], [7.366, 1.935, 14.962], [5.522, 3.626, 19.762], [3.927, 6.637, 17.96], [9.22, 7.027, 18.175], [2.1, 10.399, 18.318], [7.26, 2.341, 20.028], [5.555, 7.715, 23.452], [2.054, 2.466, 23.454], [0.303, 9.011, 23.83], [5.606, 8.823, 19.768], [3.812, 10.161, 20.221], [8.313, 4.462, 17.974], [9.054, 0.99, 22.064], [2.102, 8.88, 19.724], [5.552, 8.964, 21.868], [7.256, 0.88, 18.624], [7.311, 10.147, 20.214], [5.555, 6.241, 22.062], [0.412, 2.445, 19.601], [7.302, 9.012, 23.827], [8.896, 1.971, 18.162], [7.304, 3.763, 23.828], [4.389, 7.442, 16.234], [0.301, 3.762, 23.826], [0.304, 5.13, 22.352], [9.055, 7.715, 23.455], [9.055, 6.242, 22.064], [0.267, 10.14, 20.165], [9.015, 3.429, 19.642], [4.763, 4.438, 15.477], [9.873, 10.389, 13.986], [3.875, 7.693, 19.72], [1.318, 2.601, 14.892], [2.35, 4.076, 16.038], [2.113, 2.271, 13.136], [9.164, 5.453, 16.251], [6.614, 3.745, 16.364], [6.369, 7.503, 14.2], [7.275, 6.13, 16.439], [3.093, 3.809, 13.762], [5.497, 5.017, 18.222], [0.199, 4.867, 17.024], [8.734, 4.107, 15.231], [6.209, 7.703, 15.992], [9.408, 9.225, 15.944], [4.638, 5.858, 13.09], [5.719, 2.285, 17.968], [2.569, 2.499, 17.843], [9.778, 2.028, 14.772], [0.7, 8.993, 12.142], [6.864, 1.968, 13.256]]}, "structure_after_r2SCAN": {"cell_angstrom": [10.5, 10.5, 29.0], "elements": "O O O O O O Si O Si Si Si O O O O O Si Si Si O O O O O O Si Si Si O O O Si O O O O Si O O O O Si O O O O Si Si O O Si Si O O Si O O O O O Si Si Si Si O O O Si O O O Si O O Hf O O Hf Hf Hf O O O Hf O O O O Hf O O O Hf O O Hf O O O O Hf O Hf O O Hf O O O O O O Hf Hf Hf O Hf Hf O O O Hf Hf O Hf O O O Hf O Hf O O O O O O O O Hf Hf O O Hf O O O O Sm Ti Ti Sm O O O O O O Ti Sm O O O Sm O Ti", "tags": "0100011001001011101011011001110111101000011011110111000011000001101010102222111211211221221221212221112212222111221111111222111212112121212222111111111111111111111111", "positions_angstrom": [[2.609, 7.785, 8.156], [7.19, 6.676, 12.008], [5.663, 5.964, 8.373], [4.306, 8.141, 6.208], [8.296, 1.01, 6.045], [7.711, 9.126, 11.186], [10.136, 2.327, 11.438], [8.242, 5.737, 7.368], [5.286, 4.387, 8.307], [0.702, 7.627, 11.756], [10.488, 8.053, 6.322], [6.395, 3.799, 7.298], [5.778, 0.182, 10.484], [2.153, 3.563, 5.588], [5.127, 3.789, 9.808], [1.157, 9.639, 9.418], [5.157, 4.525, 13.841], [8.825, 5.439, 5.882], [1.284, 8.097, 8.986], [3.838, 4.085, 7.645], [4.085, 1.57, 9.136], [1.204, 6.695, 12.976], [0.274, 1.742, 5.878], [10.373, 3.426, 10.25], [5.431, 8.622, 12.315], [6.728, 1.001, 6.375], [0.624, 3.317, 6.122], [1.349, 9.889, 13.571], [7.89, 7.001, 9.559], [10.094, 0.868, 10.719], [6.477, 1.127, 8.003], [5.309, 0.531, 8.988], [10.595, 7.065, 15.378], [6.303, 3.61, 13.143], [8.839, 2.462, 12.403], [6.797, 8.0, 7.392], [1.089, 3.246, 9.152], [1.538, 8.068, 5.804], [9.853, 0.628, 8.072], [2.889, 5.972, 6.133], [6.051, 10.086, 5.951], [1.53, 7.106, 14.523], [1.433, 1.666, 9.058], [4.785, 4.361, 5.228], [1.824, 8.726, 14.642], [3.575, 2.381, 11.619], [3.791, 2.861, 10.105], [0.355, 0.509, 9.324], [9.567, 6.902, 5.584], [2.475, 3.8, 9.761], [6.363, 9.85, 11.727], [8.119, 7.564, 11.043], [9.976, 4.324, 5.552], [4.895, 9.647, 8.273], [7.15, 6.618, 8.185], [6.222, 2.207, 5.391], [2.643, 6.214, 15.158], [1.348, 7.214, 10.332], [7.487, 4.775, 5.119], [0.604, 3.731, 7.677], [3.409, 4.463, 6.111], [5.507, 8.925, 6.954], [6.265, 3.812, 5.677], [6.046, 7.253, 12.993], [2.475, 0.548, 13.516], [0.049, 7.833, 7.974], [0.822, 2.48, 12.547], [2.859, 7.511, 6.573], [9.626, 7.448, 11.546], [9.984, 9.557, 5.973], [6.642, 0.46, 12.879], [9.77, 0.587, 6.466], [9.988, 4.103, 22.058], [2.995, 9.354, 22.065], [8.238, 10.768, 22.543], [4.738, 1.708, 24.072], [1.222, 5.24, 20.259], [4.726, 1.24, 18.765], [3.037, 3.865, 19.869], [6.49, 2.855, 23.646], [6.697, 7.802, 18.43], [6.427, 10.549, 18.513], [4.744, 9.399, 24.023], [1.239, 1.224, 18.467], [8.337, 7.98, 20.262], [2.992, 6.632, 22.255], [8.241, 6.959, 24.068], [1.294, 7.967, 20.226], [8.24, 5.518, 22.542], [2.991, 4.104, 22.061], [9.837, 10.247, 18.429], [6.493, 4.101, 22.059], [4.74, 10.767, 22.547], [8.208, 5.236, 20.433], [9.99, 9.352, 22.062], [8.22, 6.516, 18.824], [1.242, 6.958, 24.07], [6.489, 1.381, 22.258], [8.241, 1.709, 24.068], [2.961, 7.788, 18.349], [1.48, 6.514, 18.706], [3.278, 5.248, 18.386], [9.989, 2.856, 23.643], [4.742, 4.15, 24.017], [4.782, 5.229, 20.425], [2.992, 8.103, 23.648], [2.991, 1.382, 22.257], [1.24, 1.71, 24.07], [4.742, 6.957, 24.068], [4.745, 2.691, 20.138], [11.214, 0.868, 16.581], [7.946, 9.215, 16.356], [1.24, 10.769, 22.546], [4.741, 5.518, 22.542], [10.072, 9.015, 19.997], [7.807, 2.116, 15.043], [6.438, 3.913, 19.967], [4.81, 6.72, 18.487], [10.12, 7.451, 18.294], [3.06, 10.546, 18.441], [8.172, 2.68, 20.223], [6.491, 8.104, 23.644], [2.99, 2.855, 23.646], [1.24, 9.4, 24.021], [6.537, 9.13, 19.97], [4.716, 10.542, 20.417], [9.306, 4.844, 18.22], [9.99, 1.379, 22.255], [2.994, 9.156, 19.929], [6.489, 9.352, 22.059], [8.202, 1.194, 18.831], [8.229, 10.503, 20.435], [6.491, 6.63, 22.253], [1.262, 2.77, 19.91], [8.238, 9.401, 24.018], [9.842, 2.309, 18.368], [8.24, 4.152, 24.02], [5.146, 7.266, 16.631], [1.238, 4.151, 24.017], [1.24, 5.519, 22.543], [9.991, 8.104, 23.646], [9.991, 6.631, 22.256], [1.208, 10.512, 20.3], [9.92, 3.753, 19.86], [5.428, 4.532, 15.467], [10.418, 10.396, 14.16], [4.778, 8.05, 20.064], [1.822, 2.879, 14.9], [3.031, 4.297, 16.088], [2.577, 2.362, 13.201], [9.945, 5.61, 16.425], [7.295, 3.982, 16.483], [6.75, 7.654, 14.383], [8.082, 6.346, 16.618], [3.752, 3.766, 13.801], [6.453, 5.231, 18.423], [1.066, 5.218, 17.156], [9.446, 4.225, 15.489], [6.864, 7.786, 16.179], [10.128, 9.302, 16.243], [5.03, 6.015, 13.21], [6.565, 2.538, 18.205], [3.116, 2.557, 18.129], [10.304, 2.103, 14.841], [1.131, 9.144, 12.15], [7.296, 2.102, 13.337]]}, "notes_on_the_results": {"known_limit": "Where our DFT code holds a lanthanide's 4f shell in the core, it uses pslibrary's PAW files with an added f projector. That projector was set by agreement with VASP, so a repeat in VASP isn't wholly independent. "}, "run_times": ["melt and quench of 2 cells with the learned potential PET-MAD, 64 runs (166 atoms): 2,433 to 7,972 s each on 4 vCPUs (AMD EPYC, Intel Xeon).", "r²SCAN relaxation in our DFT code, 128 runs (166 atoms): 126 to 1,040 s each on 16 vCPUs (AMD EPYC, Intel Xeon).", "HSE06 single point in our DFT code, 4 runs (166 atoms): 474 to 921 s each on 16 vCPUs (AMD EPYC)."]}